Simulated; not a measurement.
{"formula": "MgHfO3", "space_group": "Pnma", "property": "lattice thermal conductivity", "of": {"temperature_K": 300}, "method": {"name": "harmonic phonons by finite displacements in r²SCAN", "program": "Our DFT code for the forces and phonopy 4.13 for the interpolation, with our own scripts for the force constants and sums", "known_error": "In our tests of r²SCAN, 11 of 136 crystals with a measured structure had an imaginary mode, and in 7 crystals whose lowest mode was at 20i to 73i cm⁻¹, VASP's lay within 9 cm⁻¹ of it."}, "notes": ["The values leave out spin–orbit coupling.", "The remaining notes are on the crystal's structure and ground state.", "The gap in r²SCAN is typically 20 to 30% too narrow, by our tests."], "caution": "Some of these results are doubtful; see the notes after them.", "structure": {"cell": {"a": 5.463, "b": 7.788, "c": 5.299}, "sites": [["Mg", "4c", 0.0385, 0.25, 0.4973], ["Hf", "4a", 0, 0, 0], ["O", "4c", 0.4188, 0.25, 0.3683], ["O", "8d", 0.1745, 0.5705, 0.3308]], "relaxed_in": "r²SCAN", "starting_structure": "a guess, made by putting other elements into another crystal's structure, and relaxing or resizing it with learned potentials"}, "values": {"conductivity_W_per_m_K": null}, "ground_state": {"method": "r²SCAN", "program": "our DFT code", "energy_above_hull_meV_per_atom": 108, "magnetic_order": "none"}, "notes_on_the_results": {"notes": ["No conductivity was calculated, since the Boltzmann equation needs every phonon to be real.", "There are imaginary modes at 3 of the 8 wavevectors that were calculated. The lowest calculated mode is 132i cm⁻¹ at Γ. It has 76% of its kinetic energy on O and 18% on Mg. O moves furthest. So the crystal would distort at 0 K, unless zero-point motion prevents it. Heat can make such a structure stable, which harmonic phonons can't show.", "The remaining notes are on the crystal's structure and ground state.", "Another structure of this formula, one from Alexandria in space group R3c, lies 76 meV per atom below the crystal."]}, "run_times": {"this_property": ["Our DFT code, r²SCAN single point, 21 runs (20 atoms, 64 k-points): 16 to 39 s each on 4 vCPUs (AMD EPYC), summing to 10 min.", "Our DFT code, r²SCAN single point, 60 runs (40 atoms, 32 k-points): 14 to 28 s each on 16 vCPUs, summing to 20 min.", "Our DFT code, r²SCAN DFPT permittivity and Born charges with their ground state (20 atoms, 36 k-points, further k-points of its own for the field's response): 17 s on 16 vCPUs (AMD EPYC).", "phonopy, phonon spectrum and thermal properties from given force constants (20 atoms): 6 s on 4 vCPUs (AMD EPYC).", "phonopy, phonon density of states from given force constants (20 atoms): 3 s on 4 vCPUs (AMD EPYC).", "Together these used 6.2 vCPU-hours."]}}